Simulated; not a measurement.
{"formula": "BaCu2F7", "space_group": "C2/c", "property": "lattice thermal conductivity", "of": {"temperature_K": 300}, "method": {"name": "the phonons' Boltzmann equation with three-phonon, four-phonon and isotope scattering but none by electrons or spins, and wave-like tunnelling between branches, on forces from r²SCAN", "program": "The DFT code, phono3py 4.13 and FourPhonon 1.3, with our own scripts for the force constants", "known_error": "In our test on six metals, against the lattice's part in published calculations that have the electrons' scattering, three came within 15% and three were about 2 to 4 times too high, and four carbides and nitrides that we checked for their high values were 4 to 9 times too high."}, "notes": ["The crystal is taken as perfectly ordered, and any mixing of its elements on one kind of site, as in a solid solution, would usually lower the conductivity, and greatly if their masses differ widely.", "The conductivity is a mean over directions, for the perfect lattice as it is at 0 K, whether or not that survives to this temperature.", "The force constants were fitted to the forces in 36 randomly displaced supercells, without the long-range forces of Born charges, which need a gap.", "The forces are those of the antiferromagnetic state that was calculated, at 0 K. Heat that the spins carry is left out, and so is their scattering of phonons. That scattering would lower the lattice's part, above all where the spins are disordered.", "In r²SCAN the crystal has no gap, or one of under 0.1 eV. Heat that electrons carry, which is most of a good metal's, is left out, and so is their scattering of phonons. In our test, InAs, InSb and black phosphorus, whose calculated gaps are under 0.1 eV, came within 13% of their measured conductivities. Cu, TiC and θ-TaN came within 15% of the lattice's part in published calculations that have that scattering, but W was 4 times as high. Al was about 2 to 3.5 times as high as published even without it. TiN, HfN, TaC and NbC, which were checked for their high values, were 4 to 9 times as high as published lattice parts.", "The strongest bonds set the cubic forces' share, which says little of a loosely held atom.", "The carriers' medians are weighted by the heat that each mode carries, and that of the free path needn't be the product of the other two. These medians follow whichever modes still carry the heat, so more scattering can raise them.", "Branches are counted from the lowest at each wavevector.", "The phonons' mesh has 350 wavevectors, and a listed mode's share of the heat is that of all its equivalent wavevectors together. The modes nearest Γ also stand for the longer waves that the mesh misses, so their shares, and those of the lowest frequencies, depend on the mesh.", "Tunnelling between branches is in the conductivity, and is left out of the shares of the heat and of the medians.", "An element's sites are numbered in the order in which the structure lists them.", "The heat capacity and the diffusivity too are the vibrations' alone.", "The supercells' electrons are smeared by 0.2 eV, which weakens any anomaly that comes from the Fermi surface.", "Wavevectors q are in the reciprocal axes of the conventional cell.", "The remaining notes are on the crystal's structure and ground state.", "Without a U, r²SCAN can turn an insulating oxide or halide with moments into a metal.", "r²SCAN can give a metal moments that are too large, or that the real one lacks, and can choose the wrong order."], "caution": "Some of these results are doubtful; see the notes after them.", "values": {"conductivity_W_per_m_K": 1.9, "conductivity_by_axis_W_per_m_K": {"a": 2.1, "b": 1.9, "c": 1.8}, "principal_conductivities_W_per_m_K": [1.8, 1.9, 2.1], "isotopically_pure_conductivity_W_per_m_K": 1.9, "conductivity_in_100_nm_grains_W_per_m_K": 1.6, "conductivity_by_axis_within_one_100_nm_grain_W_per_m_K": {"a": 1.7, "b": 1.7, "c": 1.5}, "frequency_below_which_heat_is_carried_in_100_nm_grains_cm-1": {"50%": 51, "90%": 161}, "percent_of_heat_by_the_lowest_three_branches_in_100_nm_grains": 72, "lattice_thermal_diffusivity_mm2_per_s": 0.68, "isochoric_heat_capacity_MJ_per_m3_K": 2.83, "heat_carriers": {"median_free_path_nm": 15, "median_speed_km_per_s": 2.3, "median_lifetime_ps": 5.7, "percent_of_heat_capacity_that_carries_half_the_heat": 0.6}, "frequency_below_which_heat_is_carried_cm-1": {"50%": 45, "90%": 139}, "percent_of_heat_by_frequency_cm-1": {"0 to 25": 12, "25 to 50": 45, "50 to 75": 21, "75 to 100": 6, "100 to 125": 4, "125 to 150": 3, "150 to 175": 2, "175 to 200": 1, "200 to 225": 1, "over 225": 5}, "percent_of_heat_by_branch": {"1": 22, "2": 30, "3": 26, "4": 2, "5": 1, "6": 1, "7 to 60": 18}, "modes_that_carry_the_most_heat": [{"branch": 3, "at": "q = (1/5, 0, 0)", "equivalent_wavevectors": 2, "frequency_cm-1": 36, "speed_km_per_s": 4.8, "lifetime_ps": 21, "percent_of_heat": 5.2}, {"branch": 3, "at": "q = (1/5, 1/5, 0)", "equivalent_wavevectors": 4, "frequency_cm-1": 45, "speed_km_per_s": 4.2, "lifetime_ps": 10, "percent_of_heat": 3.4}, {"branch": 3, "at": "q = (1/5, 0, −1/7)", "equivalent_wavevectors": 2, "frequency_cm-1": 42, "speed_km_per_s": 4.6, "lifetime_ps": 11, "percent_of_heat": 3.1}, {"branch": 3, "at": "q = (0, 1/5, 0)", "equivalent_wavevectors": 2, "frequency_cm-1": 31, "speed_km_per_s": 4.4, "lifetime_ps": 15, "percent_of_heat": 2.9}, {"branch": 2, "at": "q = (0, 0, 1/7)", "equivalent_wavevectors": 2, "frequency_cm-1": 26, "speed_km_per_s": 2.6, "lifetime_ps": 28, "percent_of_heat": 2.5}, {"branch": 2, "at": "q = (1/5, 1/5, 0)", "equivalent_wavevectors": 4, "frequency_cm-1": 27, "speed_km_per_s": 2.6, "lifetime_ps": 16, "percent_of_heat": 2.1}, {"branch": 1, "at": "q = (1/5, 0, 0)", "equivalent_wavevectors": 2, "frequency_cm-1": 17, "speed_km_per_s": 2.4, "lifetime_ps": 32, "percent_of_heat": 2.0}, {"branch": 2, "at": "q = (0, 1/5, 1/7)", "equivalent_wavevectors": 4, "frequency_cm-1": 30, "speed_km_per_s": 2.5, "lifetime_ps": 16, "percent_of_heat": 1.9}], "heat_capacity_weighted_anharmonic_linewidth_percent_of_frequency": 4.7, "cubic_forces_at_classical_thermal_displacements_percent_of_harmonic": 22, "four_phonon_percent_of_heat_carrying_phonons_scattering": 8, "tunnelling_percent_of_conductivity": 24}, "structure": {"cell": {"a": 10.549, "b": 9.834, "c": 5.563, "beta": 118.2}, "sites": [["Ba", "4e", 0, 0.186, 0.25], ["Cu", "8f", 0.1881, 0.3912, 0.879], ["F", "4e", 0, 0.6868, 0.25], ["F", "8f", 0.1289, 0.044, 0.0097], ["F", "8f", 0.1294, 0.45, 0.506], ["F", "8f", 0.2485, 0.2174, 0.7735]], "relaxed_in": "r²SCAN", "starting_structure": "a guess, made by putting other elements into another crystal's structure, and relaxing or resizing it with learned potentials"}, "ground_state": {"method": "r²SCAN", "program": "dft", "energy_above_hull_meV_per_atom": 0, "magnetic_order": "antiferromagnetic"}, "notes_on_the_results": {"notes": ["The direction of the lowest principal value lies 11° from the normal to a and b.", "The conductivity would be 7% higher without four-phonon scattering, and unchanged in the relaxation-time approximation.", "Our own correction for the longest sound waves, which phono3py's mesh samples poorly, gives 12% of the conductivity.", "The grains' walls are taken to scatter every phonon. The conductivity in grains includes 0.46 W/(m K) of tunnelling, which was calculated again with the walls' scattering added to the modes' widths. The values by axis within one grain include tunnelling.", "Tunnelling isn't calculated again for the mean values without four-phonon scattering and with one isotope of each element, but is held at 0.46 W/(m K).", "By the fitted force constants, the lowest optical mode at Γ is 77 cm⁻¹, with 86% of its kinetic energy on Ba; and the lowest mode of the waves that double the cell, at q = (1/2, 1/2, 0), is 54 cm⁻¹, with 41% of its kinetic energy on Cu, 36% on F (15% on F3) and 23% on Ba. A mode can be low because its atoms are heavy, so these shares needn't show which atom is held most loosely.", "At 300 K its phonons are strongly damped. Heat then also shifts their frequencies, which is left out, and can change the value by a third or more.", "A separate calculation of its harmonic spectrum, by frozen waves, found no imaginary mode at its own wavevectors."]}, "run_times": {"this_property": ["Drawing of randomly displaced supercells: 3 s on 4 vCPUs (AMD EPYC).", "r²SCAN single point, 38 runs (spin-polarised): from 2.1 min (120 atoms, 18 k-points) to 9.3 min (200 atoms, 12 k-points) on 16 vCPUs (AMD EPYC), summing to 3.2 h.", "r²SCAN single point, 2 runs (200 atoms, 32 k-points, spin-polarised): 6.9 to 7.4 min each on 32 vCPUs (Intel Xeon).", "phono3py and FourPhonon, phonon Boltzmann transport with three-phonon scattering and randomly sampled four-phonon processes, after a fit of force constants to given forces (20 atoms, 350 three-phonon q-points): 5.7 min on 16 vCPUs (AMD EPYC).", "Together these used 61 vCPU-hours."]}}